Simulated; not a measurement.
{"formula": "SrSeF6", "space_group": "R-3m", "property": "relaxed structure and formation energy", "method": {"name": "r²SCAN", "program": "dft", "known_error": "On oxides and halides in our tests, it missed measured formation enthalpies by 0.07 eV per atom and volumes by 1% on average. Its competing phases and elements may have used any of our builds. Put on one zero, their energies agreed within 0.13 meV per atom in nine of ten, but about one magnetic run in fifty ended in another state."}, "notes": ["The hull is built from a list of measured and predicted phases of these elements, in the same method. Most of those were relaxed by a learned potential and then loosely by DFT, which in a few left the potential's cell as it was.", "The formation energy is relative to fcc Sr (ferromagnetic in r²SCAN, unlike the real metal; the moments lower that metal by about 8 meV per Sr atom), trigonal Se and F₂ molecules.", "Our list of phases has no other structure of this formula, so none was compared.", "The gap of a halide in r²SCAN is typically 25 to 35% too narrow, by our tests."], "values": {"formation_energy_eV_per_atom": -2.623, "energy_above_hull_meV_per_atom": 93, "cohesive_energy_eV_per_atom": 3.82, "band_gap_eV": 4.3, "gap_is_direct": false, "least_direct_gap_eV": 4.39, "density_g_per_cm3": 4.32, "volume_Å3_per_atom": 13.47, "magnetic_order": "none", "dimensions_of_bonding": 3, "is_polar": false, "nearest_neighbours_Å": {"Se–F": 1.94, "Sr–F": 2.68}, "neighbours": {"Sr": "12 F (6 at 2.68 and 6 at 2.78 Å)", "Se": "6 F at 1.94 Å [SeF₆ octahedron, angles 85 to 95°]", "F": "1 Se at 1.94 Å and 2 Sr at 2.68 and 2.78 Å"}, "lowest_mixture_of_other_formulas": [{"formula": "SeF4", "space_group": "P2_12_12_1", "share_of_atoms": 0.625, "formation_energy_eV_per_atom": -1.802, "structure_is_from": "the Materials Project"}, {"formula": "SrF2", "space_group": "Fm-3m", "share_of_atoms": 0.375, "formation_energy_eV_per_atom": -4.24, "structure_is_from": "the Materials Project"}], "energy_above_that_mixture_meV_per_atom": 93}, "structure": {"cell": {"a": 7.254, "c": 7.093}, "sites": [["Sr", "3a", 0, 0, 0], ["Se", "3b", 0, 0, 0.5], ["F", "18h", 0.1203, 0.8797, 0.6714]], "relaxed_in": "r²SCAN", "before_relaxation": {"source": "a calculated one from the Alexandria database", "space_group": "C2/m", "cell": {"a": 6.733, "b": 6.979, "c": 5.182, "beta": 106.94}, "sites": [["Sr", "2a", 0, 0, 0], ["Se", "2d", 0, 0.5, 0.5], ["F", "4i", 0.2124, 0, 0.5097], ["F", "8j", 0.0945, 0.3103, 0.7907]]}}, "notes_on_the_results": {"notes": ["DFT reaches this structure both by itself and after a learned potential has taken the relaxation's first steps. No distortion of lower symmetry was looked for, except any that an order of spins or orbitals brings, so the crystal may be unstable against one.", "The crystal's relaxation began in space group C2/m with 8 atoms in the primitive cell, and ended within 0.03 Å of the higher symmetry of space group R-3m.", "Through its 12 F, Sr shares faces with 2 Se, edges with 6 Sr, and corners with 6 Se. Through its 6 F, Se shares faces with 2 Sr, and corners with 6 Sr.", "No moments survive from a start with parallel spins.", "The band gap is indirect, from a point near k = (0.01, 0, 0.79) to the zone-boundary point k = (0.5, 0, 0.5). The least direct gap lies at a point near k = (0, 0, 0.75). Here k is in the reciprocal axes of the conventional cell."]}, "run_times": {"relaxation_and_ground_state": ["The learned potential PET-MAD, first guess at the structure, which DFT may not use (8 atoms): 16 s on 4 vCPUs (AMD EPYC).", "r²SCAN single point, 2 runs (8 atoms, 96 k-points, spin-polarised): 8 to 10 s each on 4 vCPUs (AMD EPYC).", "r²SCAN relaxation, 3 runs (8 atoms): from 8 s (60 k-points, 2 steps) to 12 s (96 k-points, 8 steps) on 4 vCPUs (AMD EPYC), summing to 31 s.", "r²SCAN relaxation (8 atoms, 360 k-points, 2 steps): 10 s on 16 vCPUs (AMD EPYC).", "r²SCAN single point with band energies, 2 runs (8 atoms, 96 k-points): 10 s (bands at 51 k-points) and 17 s (bands at 178 k-points) on 4 vCPUs (AMD EPYC).", "Together these used 8.8 vCPU-minutes."]}}